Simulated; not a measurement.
{"formula": "LaYPd4", "space_group": "Cmcm", "property": "plasma frequency and Fermi velocity", "method": {"name": "r²SCAN", "program": "The DFT code and BoltzTraP2 26.3.1", "known_error": "In our tests on 28 metals, its plasma frequencies missed the measured ones by 13% in the median and were mostly too high, most of all in the magnets Fe and FeSn, at 1.7 and 2.6 times the measured."}, "notes": ["BoltzTraP2 interpolated the bands from 1080 irreducible k-points. The sums over the Fermi surface are at 300 K, without spin–orbit coupling. The plasma frequency is Drude's, unscreened. All electrons are taken to have one mean free path λ, which isn't calculated. Correlations that make electrons heavier are left out."], "values": {"plasma_frequency_eV": 2.9, "rms_fermi_velocity_1e5_m_per_s": 4.77, "resistivity_times_mean_free_path_1e-16_ohm_m2": 29.5, "lowest_plasma_frequency_eV": 2.53, "highest_plasma_frequency_eV": 3.34, "resistivity_times_mean_free_path_along_best_axis_1e-16_ohm_m2": 23.5, "resistivity_times_mean_free_path_along_worst_axis_1e-16_ohm_m2": 40.8}, "structure": {"cell": {"a": 4.242, "b": 19.569, "c": 5.869}, "sites": [["La", "4c", 0, 0.4198, 0.25], ["Y", "4c", 0, 0.7251, 0.25], ["Pd", "4a", 0, 0, 0], ["Pd", "4c", 0, 0.5749, 0.25], ["Pd", "8f", 0, 0.1489, 0.0187]], "relaxed_in": "r²SCAN", "starting_structure": "a calculated one from the Alexandria database"}, "ground_state": {"method": "r²SCAN", "program": "dft", "energy_above_hull_meV_per_atom": 33, "magnetic_order": "none"}, "notes_on_the_results": {"notes": ["The plasma frequency is 3.34 eV along c, 2.78 along a and 2.53 along b, with a root mean square of 2.90. On their own k-mesh, these sums have 0.29 states per eV and atom at the Fermi level.", "The resistivity times λ is 23.5 × 10⁻¹⁶ Ω m² along c, 28.8 along a and 40.8 along b, with a harmonic mean of 29.5."]}, "run_times": {"this_property": ["r²SCAN single point with band energies, 8 runs (12 atoms, 216 k-points): from 12 s (bands at 68 k-points) to 33 s (bands at 540 k-points) on 16 vCPUs (AMD EPYC), summing to 3.0 min.", "BoltzTraP2, band interpolation and Boltzmann transport, 4 runs (12 atoms, 6 bands): from 4 s (68 irreducible k-points) to 9 s (1,080 irreducible k-points) on 4 vCPUs (AMD EPYC), summing to 22 s.", "Together these used 50 vCPU-minutes."]}}